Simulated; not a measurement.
{"formula": "Sr2MnTaO6", "space_group": "C2/m", "property": "orbital make-up of the electronic states", "method": {"name": "r²SCAN+U (U = 1.7 eV on Mn), with Löwdin's projections of the states", "program": "our DFT code", "known_error": "In our tests on eleven compounds of Cr to Ni, VASP's U, which acts on other orbitals than our DFT code's, gave the d states 1 to 9 points more of the valence edge, in one made the lowest empty state another band's, and moved the d states' centre up by up to 0.4 eV and the anion's p down by up to 0.6 in the five where those were compared, while another choice of orbitals often changes a share by 10 to 60% of itself."}, "notes": ["Our DFT code projects the states on free atoms' orbitals, made orthogonal by Löwdin's method, and our own script averages over energy, so counts and shares are approximate.", "A shell's centre is the mean energy of the middle 80% of its filled states, over all its element's atoms, and its marks are the means around their 10% and 90% points. Its count includes its share of the bonds, so a formally empty shell has one too.", "What a shell has below the lowest energy that is counted, as in the 2s bands of N, O and F, is left out, so its count can be short.", "Energies are from the valence-band top, and states are counted down to −12 eV. A shell may have gaps between its marks, so its centre is a mean and needn't be a level. Weight in a distant band can pull a mark far out, and the centre too.", "The U lowers the filled states of the shell that it acts on and raises the empty ones, so these figures depend on its size.", "The shares of the highest filled and the lowest empty state are means over any states that are degenerate with them. Those within 0.3 eV can differ, since a flatter band nearby can outweigh that state.", "The rest of the states lies in shells that aren't named, such as most elements' outer s, or in no orbital, as between the atoms. Most metals' empty p shells aren't projected on, so their neighbours' counts and shares take in part of that weight.", "The empty d shell of Sr is projected on for the shares, and not for the counts.", "The d shell of Sr is wide enough to take in part of the neighbours' states, so its weight in the filled states can be too high.", "These states are calculated without spin–orbit coupling, which would split Ta 5d.", "The remaining notes are on the crystal's structure and ground state.", "In our tests on oxides, the gap in r²SCAN with a U missed measured ones by 0.5 eV on average, and was about as often too wide as too narrow.", "r²SCAN+U can choose the wrong magnetic order, or give one to a crystal that really has none.", "With a U, an order of the d orbitals can distort a crystal far more than it really does."], "caution": "The crystal's structure or ground state is in some doubt; see the notes after the results.", "structure": {"cell": {"a": 9.932, "b": 5.487, "c": 5.512, "beta": 123.24}, "sites": [["Sr", "4i", 0.251, 0, 0.758], ["Mn", "2a", 0, 0, 0], ["Ta", "2d", 0, 0.5, 0.5], ["O", "4i", 0.2658, 0, 0.3173], ["O", "8j", 0.027, 0.2462, 0.7808]], "relaxed_in": "r²SCAN+U (U = 1.7 eV on Mn)", "starting_structure": "a calculated one from the Materials Project"}, "values": {"filled_shells": {"Mn 3d": {"electrons_per_atom": 4.9, "centre_eV": -4.11, "lower_mark_eV": -6.1, "upper_mark_eV": -1.3}, "Ta 5d": {"electrons_per_atom": 2.4, "centre_eV": -4.89, "lower_mark_eV": -6.2, "upper_mark_eV": -3.3}, "O 2p": {"electrons_per_atom": 5.1, "centre_eV": -3.43, "lower_mark_eV": -5.7, "upper_mark_eV": -1.7}}, "shares_within_0.3_eV_of_the_valence_band_top_percent": {"O 2p": 56, "Mn 3d": 38, "Ta 5d": 1, "the rest": 5}, "shares_within_0.3_eV_of_the_conduction_band_bottom_percent": {"Mn 3d": 59, "O 2p": 23, "Ta 5d": 7, "the rest": 11}, "shares_of_the_highest_filled_state_percent": {"O 2p": 60, "Mn 3d": 36, "the rest": 4}, "shares_of_the_lowest_empty_state_percent": {"Mn 3d": 61, "O 2p": 18, "Ta 5d": 9, "the rest": 12}}, "ground_state": {"method": "r²SCAN+U", "program": "our DFT code", "energy_above_hull_meV_per_atom": 0, "magnetic_order": "antiferromagnetic"}, "notes_on_the_results": {"notes": ["The remaining notes are on the crystal's structure and ground state.", "The crystal's relaxation began in space group Fm-3m with 10 atoms in the primitive cell, and didn't keep that symmetry.", "The electrons with a U may settle in several states, and this is the lowest that a search found in this cell."]}, "run_times": {"this_property": ["Our DFT code, r²SCAN+U single point with density of states, 2 runs (20 atoms, 100 k-points, 700-point k-mesh for the density of states, spin-polarised): 3.8 to 4.5 min each on 16 vCPUs (Intel Xeon).", "Of these, the runs added for the analysis of the shells (methods run: r²SCAN+U) used 72 vCPU-minutes.", "Of these, the runs added for the analysis of the band edges (methods run: r²SCAN+U) used 61 vCPU-minutes.", "A calculation may also rest on runs that weren't added for it."]}}